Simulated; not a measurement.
{"formula": "GaAl7N8", "space_group": "Cm", "property": "a dopant's or impurity's charge states, levels and formation energy", "of": {"defect": "Si on Ga's site"}, "series": ["Guests on Ga's site in GaAl7N8 (Cm)", "Si on Ga's site in different crystals"], "results": {"r²SCAN": {"method": {"name": "r²SCAN supercell at one k-point, searched from several starting structures in PBEsol, corrected for its size, and set against HSE06's band edges, with the energies of the states that are stable or nearly so from a larger supercell of 128 atoms", "program": "VASP 6.6.1 for the supercells and the alignment of the band edges, and our DFT code for the host's permittivities, gap in HSE06 and competing phases, with our own scripts for the search, the relaxations and the size correction", "known_error": "As it's run here, 16 levels of single donors were 0.12 eV from measured ones on average, or 39% of their mean depth. It gave no value for 4 more, which may be the harder ones. The tests of the method as it's run here weren't blind: the calculation, and our rules for which values count, were refined after results on those cases had been seen, though nothing was fitted to them. With earlier builds and no larger supercell, a blind test missed our pass mark on 20 donors, whose depths were 0.15 eV from measured ones on average (75% of the mean depth). Formation energies were checked only for 8 interstitial 3d metals in Si, and were 0.43 eV (16%) from measured ones on average, and mostly too low.", "formation_energies": "They are VASP's, all raised by 0.03 eV, which is our DFT code's difference from it on single points at a charge of +1, each with its own elements. That is because VASP's PAW files here are lighter."}, "values": {"host_band_gap_in_HSE06_eV": 5.23, "stable_charges": [1, 0], "transition_levels": [{"charges": "+1/0", "rests_on": "a hydrogen-like model with r²SCAN's band mass", "above_valence_band_eV": 5.17, "below_conduction_band_eV": 0.06, "kind": "shallow donor"}], "formation_energy_with_fermi_level_at_valence_band_top_eV": {"+1": -2.77, "0": 2.4, "-1": 8.18}, "formation_energy_with_fermi_level_in_mid_gap_eV": -0.16, "growth_for_these_energies": {"favours_the_defect": "most", "chemical_potentials_from_elements_at_0_K_eV": {"Si": -1.24, "Ga": 0.0}, "in_equilibrium_with": ["elemental Ga", "solid GaN from the Materials Project", "solid Si₃N₄ from the Materials Project"]}}, "bader_charges": {"method": "Bader's partition of r²SCAN's density in our DFT code, on VASP's structures and spins, in units of e. They are usually much smaller than formal charges.", "by_the_cell's_charge": {"+1": {"guest": 3.16, "atom_that_it_replaces": 1.65, "nearest_neighbours": [{"element": "N", "count": 4, "mean_charge": -2.47, "in_the_perfect_crystal": -2.29}]}}}, "second_code": {"method": "Our DFT code repeated the stable states in r²SCAN as single points on VASP's structures and spins, with its own PAW files and its own energies of the elements. It then searched each for a lower electronic state, with the spin free and the atoms held. The structures, the band edges, any change in a larger supercell and any hydrogen-like estimate are taken from the first calculation, so those aren't checked.", "formation_energy_from_the_elements_in_mid_gap": {"VASP_eV": -1.43, "dft_eV": -1.4, "difference_as_percent": 1.8}, "search_by_charge": {"+1": "It found no state more than 0.05 eV lower."}}}, "HSE06": {"method": {"name": "HSE06 supercell at one k-point, with the atoms relaxed from where r²SCAN left them after a search in PBEsol, and corrected for its size, with r²SCAN's changes of energy in a larger supercell of 128 atoms", "program": "Our DFT code, after the semilocal runs in VASP 6.6.1, with our own scripts for the search, the relaxations and the size correction", "known_error": "As it's run here, 19 levels of single donors were 0.10 eV from measured ones on average, or 32% of their mean depth. It gave no value for 1 more, which may be the harder ones. The tests of the method as it's run here weren't blind: the calculation, and our rules for which values count, were refined after results on those cases had been seen, though nothing was fitted to them. With an earlier build of VASP, no larger supercell and the atoms held, a blind test missed our pass mark on 20 donors, whose depths were 0.13 eV from measured ones on average (59% of the mean depth)."}, "values": {"host_band_gap_eV": 5.23, "stable_charges": [1, 0], "transition_levels": [{"charges": "+1/0", "rests_on": "a hydrogen-like model with r²SCAN's band mass", "above_valence_band_eV": 5.17, "below_conduction_band_eV": 0.06, "kind": "shallow donor"}]}}, "DD-RSH-CAM": {"method": {"name": "DD-RSH-CAM supercell at one k-point, with the atoms relaxed from where r²SCAN left them after a search in PBEsol, and corrected for its size, with r²SCAN's changes of energy in a larger supercell of 128 atoms", "program": "Our DFT code, after the semilocal runs in VASP 6.6.1, with our own scripts for the search, the relaxations and the size correction", "known_error": "As it's run here, 20 levels of single donors were 0.15 eV from measured ones on average, or 50% of their mean depth, and mostly too deep. The tests of the method as it's run here weren't blind: the calculation, and our rules for which values count, were refined after results on those cases had been seen, though nothing was fitted to them. With an earlier build of VASP, no larger supercell and the atoms held, a blind test missed our pass mark on 17 donors, whose depths were 0.19 eV from measured ones on average (79% of the mean depth)."}, "values": {"host_band_gap_eV": 5.99, "stable_charges": [1, 0], "transition_levels": [{"charges": "+1/0", "rests_on": "a hydrogen-like model with r²SCAN's band mass", "above_valence_band_eV": 5.93, "below_conduction_band_eV": 0.06, "kind": "shallow donor"}]}}}, "agreement": "The functionals r²SCAN, HSE06 and DD-RSH-CAM agree that this defect can turn positive (a donor level), and that it is stable at a charge of +1 and 0. A level counts here however deep it is, and needn't dope the crystal. The one level that can be compared is (+1/0): r²SCAN, HSE06 and DD-RSH-CAM make it shallow by the same hydrogen-like model, and differ by under 1% of the gap. These results aren't independent: the hybrids start from r²SCAN's structures and spins, or from each other's, and try no other charge, and r²SCAN takes HSE06's band edges.", "formation_energy_from_the_elements_in_mid_gap": {"about": "The guest comes from its element at 0 K, and any atom that it replaces returns to its own, so no compound limits their chemical potentials. The Fermi level is in the middle of HSE06's gap, and each method has its own lowest charge there. The elements have r²SCAN's structures and magnetic orders in each method, but for weak moments and moves worth under 0.05 eV, and any change that r²SCAN found in a larger supercell is added in each. Unless it's noted otherwise, the r²SCAN and rev-vdW-DF2 values are VASP's, shifted by our DFT code's difference from it on single points in r²SCAN. The HSE06 value comes from the same code and supercells as its levels, with no dispersion forces. The rev-vdW-DF2 value comes from single points in VASP on r²SCAN's structures and spins, at each charge within 0.5 eV of the lowest in r²SCAN. HSE06's and rev-vdW-DF2's formation energies haven't been checked against measurements.", "r²SCAN": {"program": "VASP, shifted towards our DFT code", "charge": 1, "energy_eV": -1.4}, "HSE06": {"program": "our DFT code", "charge": 1, "energy_eV": -1.38, "by_charge_with_fermi_level_at_valence_band_top_eV": {"+1": -3.99}}, "rev-vdW-DF2": {"program": "VASP, shifted towards our DFT code", "charge": 1, "energy_eV": -1.43}, "agreement": {"on_the_sign": "they agree", "spread_eV": 0.05, "spread_as_percent_of_the_mean_size": 4}}, "explaining_quantities": {"about": "These are for the first supercell, and the charges that came out stable, except those whose energy is only an estimate. Each functional relaxes from the last one's structure, and stops once it's predicted to gain under 8 meV more (16 in r²SCAN, after its first step), so distances may be a few hundredths of an Å off its own minimum, or still the last one's. One k-point can split bonds that should be equal, by as much as 6% for a soft centre in a narrow gap, and so a splitting of that size doesn't show a real distortion. A guest's move off its site may be false too. Orbitals are Kohn–Sham ones at the supercell's one k-point, which misses the band edges, and count from that functional's own valence-band top with no correction for the cell's charge, so they aren't transition levels. The nearest atoms needn't all be bonded.", "host_band_edges_on_r²SCAN's_structure_with_the_mean_potentials_aligned": {"r²SCAN": {"valence_band_top_eV": 0.0, "conduction_band_bottom_eV": 4.48}, "HSE06": {"valence_band_top_eV": -0.63, "conduction_band_bottom_eV": 4.59}}, "host_static_permittivity_in_r²SCAN_principal_values": [8.0, 8.0, 9.3], "r²SCAN": {"moments_and_shares": "within VASP's atomic spheres", "nearest_atoms_of_the_replaced_atom_Å": {"N": [1.94, 1.94, 1.94, 1.95]}, "by_charge": {"+1": {"no_atom_moved_in_this_functional": true, "nearest_atoms_Å": {"N": [1.77, 1.77, 1.77, 1.78]}, "guest_off_its_site_Å": 0.0, "largest_move_of_a_host_atom_Å": 0.18, "the_cell's_moment_μB": 0, "highest_filled_orbital": {"eV": -0.21, "percent_on_the_guest": 0}, "lowest_empty_orbital": {"eV": 5.27, "percent_on_the_guest": 2}}}}, "HSE06": {"moments_and_shares": "Hirshfeld's and Voronoi's, in our DFT code", "nearest_atoms_of_the_replaced_atom_Å": {"N": [1.93, 1.93, 1.94, 1.95]}, "by_charge": {"+1": {"nearest_atoms_Å": {"N": [1.78, 1.78, 1.78, 1.78]}, "guest_off_its_site_Å": 0.0, "largest_move_of_a_host_atom_Å": 0.17, "the_cell's_moment_μB": 0, "highest_filled_orbital": {"eV": -0.22, "percent_on_the_guest": 0}, "lowest_empty_orbital": {"eV": 6.07, "percent_on_the_guest": 2}}}}, "DD-RSH-CAM": {"moments_and_shares": "Hirshfeld's and Voronoi's, in our DFT code", "nearest_atoms_of_the_replaced_atom_Å": {"N": [1.93, 1.93, 1.94, 1.95]}, "by_charge": {"+1": {"nearest_atoms_Å": {"N": [1.77, 1.77, 1.78, 1.78]}, "guest_off_its_site_Å": 0.0, "largest_move_of_a_host_atom_Å": 0.17, "the_cell's_moment_μB": 0, "highest_filled_orbital": {"eV": -0.22, "percent_on_the_guest": 0}, "lowest_empty_orbital": {"eV": 6.92, "percent_on_the_guest": 1}}}}}, "structure": {"host": {"relaxed_in": "r²SCAN", "relaxed_by": "our DFT code", "cell": {"a": 10.019, "b": 6.231, "c": 7.364, "beta": 132.87}, "sites": [["Ga", "2a", 0, 0, 0], ["Al", "2a", 0.0854, 0, 0.6667], ["Al", "2a", 0.5012, 0, 0.0005], ["Al", "2a", 0.5827, 0, 0.666], ["Al", "4b", 0.2511, 0.2502, 0.5008], ["Al", "4b", 0.3348, 0.2494, 0.1681], ["N", "2a", 0.3109, 0, 0.0007], ["N", "2a", 0.3929, 0, 0.6667], ["N", "2a", 0.8052, 0, 1], ["N", "2a", 0.8928, 0, 0.6602], ["N", "4b", 0.0613, 0.2506, 0.5008], ["N", "4b", 0.1471, 0.2548, 0.1709]], "starting_structure": "an ordered model of a disordered alloy, made by putting other elements into a structure from the Materials Project or the Crystallography Open Database and relaxing it with the learned potential PET-OMat"}, "defect_in_r²SCAN": {"supercell_vectors_Å": [[-5.009, -6.231, -5.396], [5.009, -6.231, 5.396], [-5.01, -6.231, 5.398]], "the_16_nearest_atoms_from_the_guest_by_charge_Å": {"+1": [["N", 0.57, 1.45, 0.84], ["N", 0.57, -1.45, 0.84], ["N", 0.58, 0.0, -1.68], ["N", -1.78, 0.0, 0.0], ["Al", -2.47, -1.57, 0.9], ["Al", -2.47, 1.57, 0.9], ["Al", -2.48, 0.0, -1.81], ["Al", 2.52, -1.54, 0.89], ["Al", 2.52, 1.54, 0.89], ["Al", 2.53, 0.0, -1.78], ["Al", 0.0, -1.57, -2.68], ["Al", 0.0, 1.57, -2.68], ["Al", 0.0, -1.54, 2.7], ["Al", 0.0, 1.54, 2.7], ["Al", 0.0, 3.11, -0.02], ["Al", 0.0, -3.11, -0.02]]}}}, "notes": {"on all the methods": ["Charges from +1 to −1 were calculated, in a supercell of 64 atoms whose images lie 9.6 Å apart. There, at one mean-value k-point, away from Γ, VASP relaxed 33 defect structures with PBEsol, and then, with r²SCAN, the best at each charge that the defect held. A relaxation stops, often at its first step in the second functional, once it is predicted to gain under 4 meV more in the first or 8 meV in the second (16 after its first step), and that gain is counted. One that runs out of steps may have up to 50 meV left. The size correction (after Kumagai and Oba) uses a static permittivity of 8.0 to 9.3 by axis. Of the structures in PBEsol, 16 began from random distortions, at charges of +1 and 0, and six of these came to no usable end. Where PBEsol left other forms near the best there, the lowest few were relaxed in r²SCAN too. Last, four in PBEsol began from the best structure of a nearby charge. That stage found no clearly lower state that is counted.", "Only the nearest neighbours are listed, so longer bonds may be left out.", "Every value leaves out spin–orbit coupling, which in r²SCAN hardly changes the host's gap.", "The host was relaxed with its symmetry kept. On a coarser k-mesh that both codes took, VASP's gap with the supercell's PAW files differs from our DFT code's in HSE06 by −0.008 eV (−0.2%), and in DD-RSH-CAM by −0.045 eV (−0.7%). The conduction-band bottom is set by our DFT code's gap, so depths below it from VASP's cells would change by as much against VASP's own.", "DD-RSH-CAM's share of exact exchange comes from the electronic permittivity in r²SCAN, and wasn't made self-consistent. Fitted to the screening in the random-phase approximation on r²SCAN's bands, its inverse range is 1.44 Å⁻¹.", "The search can still miss a lower structure. In 91 settled defects of a random sample, twelve further random starting structures at each charge that they held lowered the least energy at some Fermi level by over 0.1 eV in 11, in r²SCAN's first supercell. The median of those falls was 0.4 eV (17% of the gap), and the largest 1.9 eV. Counting unstable charges too, 27 of 424 states fell by over 0.1 eV. This record's values include no such further random structures.", "To scale any error here, 0.1 eV is 1.9% of this crystal's gap in HSE06. The tests and other runs of ours that the methods' notes cite mostly used earlier builds of the programs."], "on r²SCAN": ["Aligned by the mean electrostatic potential, HSE06's valence-band top lies 0.63 eV below r²SCAN's, and its conduction-band bottom 0.11 eV above r²SCAN's, whose gap is 4.48 eV with the supercell's settings. Unless it is said below, a deep level stays put while those edges move, so its depth changes by that edge's shift.", "With r²SCAN, VASP also relaxed the states that are stable or nearly so in a larger supercell, of 128 atoms whose images lie 11.8 Å apart, and corrected them likewise. That changed their energies by +0.01 eV at +1. The results include those changes, while the structures are the first cell's. Any other charge takes the change of the nearest one that was repeated. Counting from the valence-band top, the first cell alone gave (+1/0) shallow, about 0.059 eV from the conduction-band bottom by a hydrogen-like model.", "The level (+1/0) is shallow: no deeper state of its electron was found by a search that began in PBEsol, and a hydrogen-like model with a calculated band mass of 0.3 free-electron masses binds it by roughly 0.059 eV. No negative state was found to be stable in the gap (though the crossing (+1/−1) lies only 0.25 eV inside the conduction band).", "At a charge of +1, it has 4 N at 1.77 Å, where Ga had 4 N at 1.94 Å.", "At a charge of −1 it or the atoms near it can rearrange, but the best such structure that was found misses being stable by 0.55 eV where it comes nearest: it has 3 N at 1.82 Å, where Ga had 4 N at 1.94 Å (of which 1 N is now 2.28 Å away), and lies 0.5 Å off the site.", "These energies put the crystal 2 meV per atom above its competing phases of other formulas, which is within the functional's error, so it is taken as level with them, which narrows the chemical potentials' range or fixes them.", "N₂ is taken as no richer than at 1000 K and 1 bar, and all else is at 0 K. With the Fermi level less than 2.77 eV above the valence-band top its energy is below zero, so it would form until it had pushed the Fermi level back.", "HSE06 often makes so wide a gap too narrow, by a few tenths of an eV or, in the widest, by over 2 eV, so levels may lie further from one edge or both than is given, and one just inside the true gap may be missed. The edges' error also passes into the formation energies of charged states, and of those with a shallow or localised carrier.", "The chemical potentials rest on energies at 0 K in r²SCAN, by our DFT code, of the elements, the host and any competing phases, each relaxed within its symmetry and searched for lower magnetic states in small cells. Those phases were picked from lists of known and predicted crystals by earlier calculations and learned potentials' estimates, so one may have been missed. Unmeasured cells that seem to be only the host with a little of the guest weren't counted."], "on HSE06": ["Our DFT code then relaxed the perfect cell and four of the defect's structures in HSE06, on the same lattice. The perfect cell's atoms moved by up to 0.01 Å, which gained 0.01 eV, and the defect's structures were given the same moves beforehand. The valence-band top and the gap of 5.23 eV are HSE06's by our DFT code for the crystal's own cell, whose atoms were relaxed likewise, but on a k-mesh and with its symmetry kept. That hardly changed the gap.", "At each structure's end our DFT code searched for a lower electronic state, with the net spin free. The atoms were held in that search, so it can miss a state that is lower only once they have moved. For the states that count it found none more than 0.03 eV lower.", "With r²SCAN, VASP also relaxed the states that are stable or nearly so in a larger supercell, of 128 atoms whose images lie 11.8 Å apart, and corrected them likewise. That changed their energies by +0.01 eV at +1. HSE06 wasn't run in that cell, and its energies at those charges are given the same changes. Any other charge takes the change of the nearest one that was repeated.", "As the Fermi level rises through the gap, the defect's charge goes from +1 to 0. (+1/0) is shallow: no deeper state of its electron was found, and a hydrogen-like model with a calculated band mass of 0.3 free-electron masses binds it by roughly 0.059 eV. No negative state was found to be stable in the gap (though the crossing (+1/−1) lies only 0.18 eV inside the conduction band).", "Counting from the valence-band top, the study from r²SCAN's energies, in the same gap, has (+1/0) shallow, about 0.059 eV from the conduction-band bottom by a hydrogen-like model.", "At a charge of +1, it has 4 N at 1.78 Å, where Ga had 4 N at 1.93 Å.", "At a charge of −1 it can rearrange, but the best such structure that was found misses being stable by 0.42 eV where it comes nearest: it has 3 N at 1.82 Å, where Ga had 4 N at 1.93 Å (of which 1 N is now 2.29 Å away), and lies 0.5 Å off the site.", "The defect's own relaxation in HSE06 gained 0.01 eV at +1, 0.01 eV at 0 and 0.01 eV at −1.", "A shallow level's depth isn't the hybrid's own, since the model takes the mass and permittivity that the study in r²SCAN used. HSE06 often makes so wide a gap too narrow, by a few tenths of an eV or, in the widest, by over 2 eV, so levels may lie further from one edge or both than is given, and one just inside the true gap may be missed."], "on DD-RSH-CAM": ["Our DFT code then relaxed the perfect cell and four of the defect's structures in DD-RSH-CAM, on the same lattice. The perfect cell's atoms moved by up to 0.01 Å, which gained 0.00 eV, and the defect's structures were given the same moves beforehand. The valence-band top and the gap of 5.99 eV are DD-RSH-CAM's by our DFT code for the crystal's own cell, whose atoms were relaxed likewise, but on a k-mesh and with its symmetry kept. That hardly changed the gap. DD-RSH-CAM's share of exact exchange falls from 100% at short range to 23% at long range, which is the inverse of the crystal's electronic permittivity, and is half way between at 0.3 Å.", "At each structure's end our DFT code searched for a lower electronic state, with the net spin free. The atoms were held in that search, so it can miss a state that is lower only once they have moved. For the states that count it found none more than 0.03 eV lower.", "With r²SCAN, VASP also relaxed the states that are stable or nearly so in a larger supercell, of 128 atoms whose images lie 11.8 Å apart, and corrected them likewise. That changed their energies by +0.01 eV at +1. DD-RSH-CAM wasn't run in that cell, and its energies at those charges are given the same changes. Any other charge takes the change of the nearest one that was repeated.", "As the Fermi level rises through the gap, the defect's charge goes from +1 to 0. (+1/0) is shallow: no deeper state of its electron was found, and a hydrogen-like model with a calculated band mass of 0.3 free-electron masses binds it by roughly 0.059 eV. No negative state was found to be stable in the gap (though the crossing (+1/−1) lies only 0.05 eV inside the conduction band).", "Counting from the valence-band top, the study from r²SCAN's energies, in HSE06's gap of 5.2 eV, has (+1/0) shallow, about 0.059 eV from the conduction-band bottom by a hydrogen-like model.", "At a charge of +1, it has 4 N at 1.78 Å, where Ga had 4 N at 1.94 Å.", "At a charge of −1 it can rearrange, but the best such structure that was found misses being stable by 0.16 eV where it comes nearest: it has 3 N at 1.81 Å, where Ga had 4 N at 1.94 Å (of which 1 N is now 2.32 Å away), and lies 0.5 Å off the site.", "The defect's own relaxation in DD-RSH-CAM gained 0.01 eV at +1, 0.02 eV at 0 and 0.02 eV at −1.", "A shallow level's depth isn't the hybrid's own, since the model takes the mass and permittivity that the study in r²SCAN used."]}, "run_times": ["HSE06 single point, with a search for lower states, in our DFT code (64 atoms): 99 s on 8 vCPUs (AMD EPYC).", "HSE06 relaxation, with a search for lower states, in our DFT code, 5 runs (64 atoms): 53 to 413 s each on 8 vCPUs (AMD EPYC, Intel Xeon).", "HSE06 band edges of the host in our DFT code (16 atoms): 16 s on 16 vCPUs (AMD EPYC).", "HSE06 relaxation of the host's own cell in our DFT code (16 atoms): 155 s on 8 vCPUs (Intel Xeon).", "HSE06 band edges of the host in our DFT code (16 atoms): 84 s on 8 vCPUs (Intel Xeon).", "DD-RSH-CAM single point, with a search for lower states, in our DFT code (64 atoms): 124 s on 8 vCPUs (AMD EPYC).", "DD-RSH-CAM relaxation, with a search for lower states, in our DFT code, 5 runs (64 atoms): 70 to 741 s each on 8 vCPUs (AMD EPYC, Intel Xeon).", "DD-RSH-CAM band edges of the host in our DFT code (16 atoms): 28 s on 16 vCPUs (AMD EPYC).", "DD-RSH-CAM relaxation of the host's own cell in our DFT code (16 atoms): 94 s on 8 vCPUs (AMD EPYC).", "DD-RSH-CAM band edges of the host in our DFT code (16 atoms): 79 s on 8 vCPUs (AMD EPYC).", "HSE06 single point of a reference in our DFT code, 2 runs (2 to 4 atoms): 13 to 38 s each on 8 vCPUs (AMD EPYC).", "r²SCAN single point, with a search for lower states, in our DFT code, 2 runs (64 atoms): 20 to 36 s each on 8 vCPUs (AMD EPYC).", "r²SCAN single point of a reference in our DFT code, 2 runs (2 to 4 atoms): 3 to 4 s each on 8 vCPUs (AMD EPYC)."]}